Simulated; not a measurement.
{"formula": "Pb5Ti5O14", "space_group": "P1", "property": "point defect", "of": {"defect": "O vacancy", "site": ["O", "1a", 0.7962, 0.8851, 0.5879]}, "method": {"name": "HSE06 supercell at one k-point, with the atoms held where r²SCAN left them after a search in PBEsol, and corrected for its size", "program": "VASP 6.6.1, with our DFT code for the band gap and the permittivities, and pydefect 0.10.1 for the correction", "known_error": "Seven anion vacancies' levels were 0.5 eV from measured ones on average."}, "notes": ["Charges from +4 to −2 were calculated, in a supercell of 72 atoms whose images lie 9.8 Å apart. There, at one mean-value k-point, away from Γ, VASP relaxed 22 defect structures with PBEsol, and then, with r²SCAN, the best at each charge that the defect held. A relaxation stops, often at its first step in the second functional, once it is predicted to gain under 4 meV more in the first or 8 meV in the second, and that gain is counted. One that runs out of steps may have up to 50 meV left. The size correction (after Kumagai and Oba) uses a static permittivity of 18 to 66 by axis. Of three sites it is on the one that is lowest at a charge of 0, by 0.19 and 0.19 eV in PBEsol. Its other charges were started only there, and on another site its levels may differ. Of the 14 sites that O has, only three were calculated."], "values": {"host_band_gap_eV": 1.38, "stable_charges": null, "transition_levels": [{"charges": "+4/+2", "above_valence_band_eV": 0.5, "below_conduction_band_eV": 0.88}, {"charges": "+2/0", "above_valence_band_eV": null, "below_conduction_band_eV": null}]}, "structure": {"cell": {"a": 6.003, "b": 7.093, "c": 8.505, "alpha": 77.42, "beta": 72.6, "gamma": 82.58}, "sites": [["Pb", "1a", 0, 0, 0], ["Pb", "1a", 0.1799, 0.8269, 0.6375], ["Pb", "1a", 0.4112, 0.6271, 0.2199], ["Pb", "1a", 0.6113, 0.429, 0.8156], ["Pb", "1a", 0.8039, 0.2216, 0.4088], ["Ti", "1a", 0.0509, 0.5223, 0.0145], ["Ti", "1a", 0.226, 0.3504, 0.602], ["Ti", "1a", 0.4351, 0.1352, 0.2098], ["Ti", "1a", 0.6155, 0.9598, 0.7982], ["Ti", "1a", 0.8335, 0.7419, 0.4054], ["O", "1a", -0.0089, 0.2037, 0.6751], ["O", "1a", -0.0026, 0.6831, 0.1817], ["O", "1a", 0.0916, 0.5857, 0.4852], ["O", "1a", 0.1903, 0.4918, 0.7851], ["O", "1a", 0.2039, 0.9879, 0.285], ["O", "1a", 0.3009, 0.3761, 0.0868], ["O", "1a", 0.3989, 0.2881, 0.3832], ["O", "1a", 0.4219, 0.7766, 0.8882], ["O", "1a", 0.4803, 0.1863, 0.6861], ["O", "1a", 0.6016, 0.0802, 0.9836], ["O", "1a", 0.6103, 0.5847, 0.4809], ["O", "1a", 0.6917, 0.9776, 0.2868], ["O", "1a", 0.7962, 0.8851, 0.5879], ["O", "1a", 0.7973, 0.3976, 0.0805]], "relaxed_in": "r²SCAN", "starting_structure": "a calculated one from the Alexandria database"}, "ground_state": {"method": "r²SCAN", "program": "our DFT code", "energy_above_hull_meV_per_atom": 104, "magnetic_order": "none"}, "notes_on_the_results": {"notes": ["VASP then ran HSE06 on four of the defect's structures and on the perfect cell, with the atoms held. Those are the states that were stable in r²SCAN or might become so, and the hybrid hasn't tested any other charge. The valence-band top is the perfect cell's highest level, moved by r²SCAN's step from its k-point to the true top, and the gap of 1.4 eV is HSE06's by our DFT code. These values leave out spin–orbit coupling, which widens the ground state's gap by 0.06 eV.", "As the Fermi level rises through the gap, the defect's charge seems to go from +4 to +2, then 0. (+4/+2) lies 0.50 eV above the valence-band top and 0.88 eV below the conduction-band bottom. It takes more than one electron at once (negative U), and there the charge +3 lies 0.19 eV higher. (+2/0) isn't settled: at a charge of +1, its electron might trap itself in so polar a crystal, and no distortion that would trap it was calculated. Whatever that state's energy, the charges +2 and 0 cross 0.65 eV above the valence-band top and 0.73 eV below the conduction-band bottom. The charge of 0 may not be stable at all, since the state at a charge of +1 may lie lower. No negative state was found to be stable in the gap.", "Counting from the valence-band top, the study from r²SCAN's energies, in the same gap, has (+4/+2) at 0.40 eV; (+2/0) unsettled at 0.56 eV.", "At a charge of 0, its 2 nearest Ti (at first 1.94 to 1.98 Å away) move about 0.1 Å outwards. At a charge of +2, its 2 nearest Ti (at first 1.94 to 1.98 Å away) move about 0.2 Å outwards. At a charge of +4, its 2 nearest Ti (at first 1.94 to 1.98 Å away) move about 0.2 Å outwards.", "The remaining notes are on the crystal's structure and ground state.", "At its size, the gap in r²SCAN is typically 20 to 40% too narrow, by our tests, and can be under half the real one."]}, "run_times": {"this_property": ["Our DFT code, r²SCAN single point (24 atoms, 32 k-points): 29 s on 4 vCPUs (AMD EPYC).", "Our DFT code, r²SCAN single point (24 atoms, 120 k-points): 26 s on 16 vCPUs (AMD EPYC).", "Our DFT code, HSE06 single point with band energies (24 atoms, 48 k-points, bands at 6 k-points): 5.8 min on 32 vCPUs (AMD EPYC).", "Our DFT code, r²SCAN single point with band energies (24 atoms, 60 k-points, bands at 4 k-points): 18 s on 16 vCPUs (AMD EPYC).", "Our DFT code, r²SCAN DFPT Γ-point phonons, permittivity and Born charges with their ground state (24 atoms, 75 k-points, further k-points of its own for the field's response): 4.3 min on 16 vCPUs (AMD EPYC).", "pydefect, finite-size charge corrections, 24 runs: 2 to 3 s each on 4 vCPUs (Intel Xeon), summing to 54 s.", "Its runs, timed or not, include those on the perfect crystal, and the semilocal search for the defect's structures."]}}